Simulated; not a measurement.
{"formula": "Li4UF8", "space_group": "Pnma", "property": "Bader charges", "method": {"name": "r²SCAN+U (U = 1 eV on uranium), with Bader's analysis of the density", "program": "our DFT code", "known_error": "In our tests on over 100 crystals, our DFT code's and VASP's mean charges of an element differed by 0.01 e in the median, and by about 0.3 e at most, in perchlorates, where our DFT code's match a calculation with all the electrons."}, "notes": ["Sites are numbered by element in the order of the structure's list, and are given only where an element's atoms differ by 0.05 e or more.", "A Bader charge is not an oxidation state: in a salt it's usually smaller, and in an alloy it also counts how the atoms share the space.", "Our own script averages the atoms' charges, and gives any maximum of the density on a bond between two like atoms of a non-metal or metalloid to those atoms.", "The values leave out spin–orbit coupling.", "The remaining notes are on the crystal's structure and ground state.", "The ground state's moments on uranium are the spins alone, without the orbital moments that spin–orbit coupling brings. The real moments on uranium, and their order, may be quite different, or they may vanish.", "In our tests on UO₂, CeO₂ and CeF₃, the gap in r²SCAN+U was about 1 to 3 eV too narrow (against the measured gaps in Chen and Kaltsoyannis, J. Phys. Chem. C 126, 11426, 2022; Lukens et al., Chemical Science, 2023; and Itoh et al., Journal of Luminescence, 2009).", "With spin–orbit coupling a gap in r²SCAN+U is usually too narrow, so it needn't be nearer the real one than the gap without.", "r²SCAN+U can choose the wrong magnetic order, or give one to a crystal that really has none."], "caution": "The crystal's structure or ground state is in some doubt; see the notes after the results.", "values": {"mean_charges_e": {"Li": 0.92, "U": 2.9, "F": -0.82}, "charges_of_unlike_sites_e": {"F1": -0.79, "F2": -0.78, "F3": -0.82, "F4": -0.82, "F5": -0.86}, "mean_basin_volumes_Å3": {"Li": 2.9, "U": 15.4, "F": 14.2}}, "structure": {"cell": {"a": 9.717, "b": 10.038, "c": 5.777}, "sites": [["Li", "8d", 0.1019, 0.0787, 0.1283], ["Li", "8d", 0.1275, 0.0527, 0.6226], ["U", "4c", 0.3638, 0.25, 0.8698], ["F", "4c", 0.1883, 0.25, 0.6268], ["F", "4c", 0.2001, 0.25, 0.1308], ["F", "8d", 0.0174, 0.6093, 0.1329], ["F", "8d", 0.0175, 0.6134, 0.6141], ["F", "8d", 0.2406, 0.5305, 0.3774]], "relaxed_in": "r²SCAN+U (U = 1 eV on uranium)", "starting_structure": "a calculated one from the Materials Project"}, "ground_state": {"method": "r²SCAN+U", "program": "our DFT code", "energy_above_hull_meV_per_atom": 13, "magnetic_order": "ferromagnetic", "kind_of_order_is_decided_in_this_method": false}, "notes_on_the_results": {"notes": ["The remaining notes are on the crystal's structure and ground state.", "The magnetic order is undecided, since the lowest states are too close to rank with confidence.", "The ground state's band edges weren't searched for again with spin–orbit coupling, so its gap with that may be too wide."]}, "run_times": {"this_property": ["Our DFT code, r²SCAN+U single point with Bader charges (52 atoms, 72 k-points, spin-polarised): 82 s on 16 vCPUs (AMD EPYC)."]}}